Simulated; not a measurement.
{"reaction": "ZrEt(OMe)3 → Zr(OMe)3 + Et", "what": "Loss of Et from ethyltrimethoxozirconium as a radical, in the gas", "ligands": {"Et": "ethyl", "OMe": "methoxo"}, "about": "Each species is calculated as one uncharged molecule in vacuum, in its lowest form found, whatever its form in a real solid, liquid or vapour. Molecules are chosen to fill series, and some have never been made.", "series": ["Loss of Et from MEt(OMe)3 as a radical, in the gas", "Loss of X from Zr(OMe)3X as a radical, in the gas", "Loss of Et from ZrEtZ3 as a radical, in the gas"], "method": {"program": "Our DFT code, in Gaussian basis sets, with all electrons and scalar relativity (X2C).", "structures": "Shapes, conformers and spins were searched with the learned potential OrbMol-v2. The lowest few of each spin were then relaxed in PBE0-D3(BJ), which also gave the harmonic vibrations. That used x2c-TZVPPall on C and H, and the energies' basis on other atoms.", "energies": "Single points on those structures, each with a search for lower electronic states, in x2c-TZVPPall (quadruple zeta from K on) with added diffuse functions, and with no counterpoise correction. Open shells are unrestricted, and so is a singlet where that lowers it. Each species has the spin that is lowest in ωB97M-V, which is the main method. ωB97M(2) is a double hybrid. Its second-order term can fail badly for a partly filled d shell, above all in the first row.", "CCSD(T)": "On restricted Hartree–Fock orbitals, in x2c-TZVPPall, plus MP2's change on going to x2c-QZVPPall with added diffuse functions. Hf to Hg instead have cc-pwCVTZ-PP and cc-pwCVQZ-PP, with core potentials. The valence is correlated, with any shells just under it, and the rest is frozen. It isn't extrapolated to a complete basis.", "ωB97M-V in PySCF": "A repeat in a second code, PySCF, on the same structures, in def2-TZVPPD, which has core potentials beyond Kr and otherwise no relativity.", "thermal_terms": "An ideal gas at 1 bar, of rigid rotors with PBE0-D3(BJ)'s unscaled harmonic vibrations. The entropy of modes under about 100 cm⁻¹ is damped by Grimme's formula. Only one conformer counts, so entropies and free energies of floppy molecules are rough. All the methods share these terms, and the spin–orbit shift.", "charges_and_bond_orders": "Intrinsic charges and spin populations come from our DFT code's own form of intrinsic atomic orbitals, and bond orders are Wiberg–Mayer indices in similar orbitals.", "spin_orbit_coupling": "Its shift is that of self-consistent two-component PBE0, in a triple-zeta basis with spin–orbit core potentials on heavy atoms. A light degenerate radical has its first-order lowering instead, and a free F, Cl or Br atom has its hydride's shift plus that lowering (an atom's from our DFT code's built-in PBE atom)."}, "check_against_measurements": "This reaction counts as unchecked, as the check had too few cases like it. On 30 measured transition metals' bond enthalpies (nearly all to F, Cl or methyl, and none of them to Zr or Hf), ωB97M-V is off by a mean of 18 kJ/mol (4.8%), and passes the marks that were set beforehand.", "check_of_the_search": "Of 139 random reactions that were searched again, with 2.5 times the effort and other random starts, 0 of 263 species and 2 of 32 saddles came out over 4 kJ/mol lower. The largest fall in a barrier was 41 kJ/mol (13%). The reaction enthalpies moved by a mean of 0.1 kJ/mol (0.04%). That leaves out 1 whose repeat hadn't ended.", "products_less_reactants": {"enthalpy_at_298_K_kJ_per_mol": {"ωB97M-V": 275.6, "PBE0-D3(BJ)": 263.6, "r²SCAN-D4": 250.1, "ωB97M(2)": 274.1, "CCSD(T)": 275.0, "ωB97M-V in PySCF": 276.1}, "agreement": "The 6 values agree on its sign. They span 26 kJ/mol, or 9% of ωB97M-V's.", "its_parts_kJ_per_mol": {"ωB97M-V electronic energy": 284.8, "spin–orbit shift": 0.0, "PBE0-D3(BJ) zero-point energy": -11.4, "heating to 298 K": 2.2}, "PBE0-D3(BJ)_entropy_at_298_K_J_per_mol_K": 183, "ωB97M-V_Gibbs_energy_at_1_bar_kJ_per_mol": {"298 K": 221, "500 K": 182, "700 K": 143}, "D3(BJ)_dispersion's_part_of_PBE0's_value_kJ_per_mol": 11.9}, "the_broken_bond_in_PBE0-D3(BJ)": {"ligand": "Et", "distances_Å": {"Zr–C": 2.242}, "bond_order": 0.82, "relaxed_force_constant_N_per_m": 173, "ligand's_intrinsic_charge_e": -0.4, "ligand's_Bader_charge_e": -0.55, "electronic_energy_to_part_the_unrelaxed_fragments_kJ_per_mol": 321, "their_relaxation_afterwards_kJ_per_mol": {"the rest": -12, "the ligand": -36}}, "ceilings_on_the_rate": {"method": "A rough ceiling, as no path was searched: the equilibrium constant, times the rate at which the two products would rejoin if every collision of hard spheres 5 Å across did so, and at most kT/h. A barrier to rejoining, a change of spin or the need to line up makes the real rate lower, perhaps by powers of ten. It's the forward rate alone, in the high-pressure limit, so a small molecule at a reactor's pressure can be far slower, and a surface far faster. The rates aren't checked against measurements, and an error of 10 kJ/mol changes one 8-fold at 300 °C. The methods share their entropies, whose error can be tenfold too, and isn't in the spread.", "200 °C": {"log10_of_the_rate_per_s": {"ωB97M-V": -10.8, "PBE0-D3(BJ)": -9.4, "r²SCAN-D4": -8.0, "ωB97M(2)": -10.6, "CCSD(T)": -10.7}, "spread_across_methods_in_powers_of_ten": 2.8, "in_ωB97M-V": {"set_by": "the products' parting", "ΔH_kJ_per_mol": 274, "log10_of_the_prefactor_of_exp(−ΔH/RT)_per_s": 19.5}}, "300 °C": {"log10_of_the_rate_per_s": {"ωB97M-V": -5.4, "PBE0-D3(BJ)": -4.3, "r²SCAN-D4": -3.1, "ωB97M(2)": -5.3, "CCSD(T)": -5.4}, "spread_across_methods_in_powers_of_ten": 2.3, "in_ωB97M-V": {"set_by": "the products' parting", "ΔH_kJ_per_mol": 273, "log10_of_the_prefactor_of_exp(−ΔH/RT)_per_s": 19.5}}, "400 °C": {"log10_of_the_rate_per_s": {"ωB97M-V": -1.7, "PBE0-D3(BJ)": -0.8, "r²SCAN-D4": 0.3, "ωB97M(2)": -1.6, "CCSD(T)": -1.6}, "spread_across_methods_in_powers_of_ten": 2.0, "in_ωB97M-V": {"set_by": "the products' parting", "ΔH_kJ_per_mol": 272, "log10_of_the_prefactor_of_exp(−ΔH/RT)_per_s": 19.4}}}, "species": [{"species": "ZrEt(OMe)3", "name": "ethyltrimethoxozirconium", "formula": "C5H14O3Zr", "spin": "singlet", "starts_relaxed": {"by the learned potential": 32, "by DFT, until clearly higher": 1}, "in_PBE0-D3(BJ)": {"bonds_to_the_centre": [{"ligand": "Et", "count": 1, "distances_Å": {"Zr–C": 2.242}, "bond_order": 0.82, "relaxed_force_constant_N_per_m": 173, "ligand's_intrinsic_charge_e": -0.4}, {"ligand": "OMe", "count": 3, "distances_Å": {"Zr–O": 1.922}, "bond_order": 0.98, "relaxed_force_constant_N_per_m": 375, "ligand's_intrinsic_charge_e": -0.38}], "angles_degrees": {"C–Zr–O": [104, 105], "O–Zr–O": [114]}, "centre's_charge_e": {"intrinsic": 1.55, "Bader": 2.51}, "dipole_moment_D": 1.82, "highest_filled_level_eV": -6.39, "orbital_gap_eV": 6.05, "zero_point_energy_kJ_per_mol": 491.8, "entropy_at_298_K_J_per_mol_K": 543, "strongest_harmonic_infrared_bands_[cm⁻¹,km/mol]": [[531, 128], [1208, 1341], [1252, 166], [3006, 411], [3073, 252]], "atoms_Å": "Zr 0.000 0.000 0.000; C -3.090 -0.494 0.464; C -1.754 -0.844 1.114; H -3.239 0.588 0.404; H -3.153 -0.880 -0.558; H -3.949 -0.901 1.009; H -1.632 -1.933 1.180; H -1.720 -0.474 2.147; C -0.154 -1.194 -3.078; O -0.154 -0.739 -1.768; H -0.047 -0.363 -3.782; H 0.669 -1.896 -3.248; H -1.093 -1.711 -3.303; C 2.768 -0.953 1.528; O 1.554 -0.601 0.958; H 2.614 -1.675 2.336; H 3.274 -0.076 1.946; H 3.432 -1.409 0.786; C -0.320 3.288 0.040; O -0.260 1.903 0.069; H -0.219 3.664 -0.984; H -1.279 3.638 0.436; H 0.479 3.727 0.646"}}, {"species": "Zr(OMe)3", "name": "trimethoxozirconium", "formula": "C3H9O3Zr", "spin": "doublet", "⟨S²⟩_in_ωB97M-V": 0.751, "starts_relaxed": {"by the learned potential": 32, "by DFT, until clearly higher": 1}, "in_PBE0-D3(BJ)": {"bonds_to_the_centre": [{"ligand": "OMe", "count": 3, "distances_Å": {"Zr–O": 1.922}, "bond_order": 0.99, "relaxed_force_constant_N_per_m": 376, "ligand's_intrinsic_charge_e": -0.39}], "angles_degrees": {"O–Zr–O": [120]}, "centre's_charge_e": {"intrinsic": 1.18, "Bader": 2.04}, "centre's_intrinsic_spin_population": 1.05, "dipole_moment_D": 0.02, "highest_filled_level_eV": -4.37, "orbital_gap_eV": 3.2, "zero_point_energy_kJ_per_mol": 324.6, "entropy_at_298_K_J_per_mol_K": 470, "strongest_harmonic_infrared_bands_[cm⁻¹,km/mol]": [[526, 232], [1181, 38], [1207, 1422], [3007, 354], [3076, 207]], "atoms_Å": "Zr 0.000 0.000 0.000; C -3.122 -0.926 0.592; O -1.811 -0.550 0.332; H -3.511 -0.404 1.472; H -3.182 -2.003 0.779; H -3.768 -0.691 -0.260; C 1.461 -0.836 -2.849; O 0.862 -0.477 -1.650; H 1.580 0.039 -3.496; H 0.855 -1.576 -3.383; H 2.452 -1.267 -2.674; C 1.647 1.797 2.238; O 0.945 1.039 1.312; H 1.871 1.204 3.130; H 1.061 2.669 2.547; H 2.593 2.152 1.817"}}, {"species": "Et", "name": "ethyl radical", "formula": "C2H5", "smiles": "[CH2]C", "spin": "doublet", "⟨S²⟩_in_ωB97M-V": 0.753}], "run_times": ["search over shapes, conformers and spins, with the learned potential OrbMol-v2, 3 runs (7 to 23 atoms): 14 to 155 s each on 4 vCPUs (AMD EPYC, Intel Xeon).", "PBE0-D3(BJ) relaxations and vibrations, in our DFT code, 2 runs (16 to 23 atoms): 295 to 335 s each on 8 vCPUs (AMD EPYC).", "single points in four functionals, with PBE0's charges and bond orders, in our DFT code, 2 runs (16 to 23 atoms): 174 to 196 s each on 8 vCPUs (AMD EPYC).", "PBE0-D3(BJ) relaxations and vibrations, in our DFT code (7 atoms): 20 s on 4 vCPUs (AMD EPYC).", "single points in four functionals, with PBE0's charges and bond orders, in our DFT code (7 atoms): 19 s on 4 vCPUs (AMD EPYC).", "PBE0 single points without and with spin–orbit coupling, in our DFT code (23 atoms): 73 s on 8 vCPUs (Intel Xeon).", "CCSD(T) in a triple-zeta basis, and MP2 in a quadruple-zeta one, in our DFT code (23 atoms): 22 s on one H200.", "PBE0 single points without and with spin–orbit coupling, in our DFT code, 2 runs (7 to 16 atoms): 6 to 193 s each on 4 vCPUs (AMD EPYC).", "CCSD(T) in a triple-zeta basis, and MP2 in a quadruple-zeta one, in our DFT code, in which at least one calculation stopped for want of memory (16 atoms): 143 s on 16 vCPUs (AMD EPYC).", "CCSD(T) in a triple-zeta basis, and MP2 in a quadruple-zeta one, in our DFT code (16 atoms): 980 s on 32 vCPUs (AMD EPYC).", "CCSD(T) in a triple-zeta basis, and MP2 in a quadruple-zeta one, in our DFT code (7 atoms): 9 s on 4 vCPUs (AMD EPYC).", "PBE0-D3(BJ) single points of the two unrelaxed fragments, in our DFT code (16 atoms): 19 s on 8 vCPUs (AMD EPYC)."]}